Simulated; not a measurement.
{"material": "amorphous Hf₀.₆Dy₀.₄O₁.₈ on 4H-SiC", "family": "amorphous insulators on GaN and silicon carbide", "design": {"channel": "4H-SiC", "host": "Hf", "guest": "Dy", "share": 0.4, "nitrogen": 0}, "what": "one periodic stack of amorphous Hf₀.₆Dy₀.₄O₁.₈ and 4H-SiC(0001), with two interfaces", "formula": "Dy14Hf21C120H24O75Si120", "method": "Quenched from the melt with the learned potential PET-MAD, and partly relaxed in r²SCAN (our DFT code) with the channel's inner planes held. The barriers use this stack's line-up, HSE06 edges for the channel, and dielectric-dependent PBE0 edges for the vibrating glass. The channel is two mirrored halves, whose backs are capped with hydrogen and face each other across a gap.", "check_against_measurements": {"summary": "Barriers for holes were compared with 18 photoemission values from three groups, mostly of simple oxides on GaN. A change of insulator within one group's values was 0.63 eV off, against 1.03 eV for predicting no change, but among the metal oxides alone it was hardly better than predicting no change. Barriers for electrons failed the same check (1.6 eV off, no better than no change), and oxynitrides, the interface's own dipole and the other properties are unchecked.", "properties": {"barrier for holes": {"bar": "missed, with an error in a change of 0.63 eV, where 0.5 was allowed and predicting no change gives 1.03", "least_change_taken_as_resolved": "0.65 eV"}}, "failed": {"barrier for electrons": "an error in a change of 1.63 eV, against a bar of 0.50 and 1.60 for predicting no change"}}, "known_limit": "Against 12 measured cases on GaN and SiC, ten of this method's conduction edges were within about 0.8 eV, as often high as low. MgO's was about 3 eV too low, and that of an oxide of Al and Ti 1.5 eV too high. So a change in the barrier for electrons between insulators was no better than predicting none. Where our DFT code holds a lanthanide's 4f shell in the core, it uses pslibrary's PAW files with an added f projector. That projector was set by agreement with VASP, so a repeat in VASP isn't wholly independent.", "caveats": ["The learned potential treated Dy as Y. DFT has Dy with its 4f shell in the core, so the edges leave out any 4f levels.", "By our own rule, a cell is partly crystallised if its cations' strongest Bragg peak is over half a perfect crystal's. Glassy ones have 0.15 to 0.4 of it, and some lie between.", "The hybrid's gaps of these glasses can miss those of real films by about 2 eV either way. Silica's is 9.9 eV against a measured 8.9 (Afanas'ev and Stesmans, 2000), and MgO's barriers on GaN are 2.3 eV for holes and 0.1 for electrons, against a measured 1.2 and 2.8 (Supardan and colleagues, 2019)."], "against_photoemission": "This very pair wasn't compared. In the check's HfO₂ on 4H-SiC, the insulator's conduction edge over the channel's valence edge is 0.23 eV above one group's measured value, and the barrier for holes is 0.57 eV above one group's measured value. This design may miss by another amount.", "quench_ps": 13.8, "partly_crystallised": false, "strongest_bragg_peak_of_the_cations": 0.326, "barriers_ev": {"electrons": 0.589, "holes": 2.374}, "r2scan_gap_at_one_k_point_ev": 2.326, "largest_force_left_ev_angstrom": 0.076, "structure_from_learned_potential": {"lattice_angstrom": [[9.228, 5.328, 0.0], [-9.228, 5.328, 0.0], [0.0, 0.0, 44.321]], "sites_fractional": [["Si", 0.9957, 0.4959, 0.6172], ["Si", 0.1622, 0.8334, 0.6184], ["Si", 0.9956, 0.9999, 0.6176], ["Si", 0.1641, 0.3322, 0.6152], ["Si", 0.3263, 0.6643, 0.619], ["Si", 0.326, 0.1642, 0.6178], ["Si", 0.4965, 0.5001, 0.6208], ["Si", 0.6677, 0.8347, 0.6198], ["Si", 0.4955, 0.0011, 0.6193], ["Si", 0.6644, 0.334, 0.6187], ["Si", 0.8329, 0.6701, 0.619], ["Si", 0.8282, 0.1648, 0.6188], ["C", 0.1622, 0.6655, 0.604], ["C", 0.3306, 0.9999, 0.6042], ["C", 0.1622, 0.1646, 0.6031], ["C", 0.3327, 0.5013, 0.6044], ["C", 0.4975, 0.8329, 0.6062], ["C", 0.496, 0.3333, 0.6054], ["C", 0.6638, 0.666, 0.6057], ["C", 0.8302, 0.9998, 0.6039], ["C", 0.6627, 0.1666, 0.6045], ["C", 0.8309, 0.5015, 0.6047], ["C", 0.9968, 0.8341, 0.604], ["C", 0.9957, 0.3302, 0.6033], ["Si", 0.1661, 0.6666, 0.5615], ["Si", 0.3333, 0.0, 0.5616], ["Si", 0.1657, 0.1659, 0.5609], ["Si", 0.334, 0.5008, 0.5616], ["Si", 0.4997, 0.8334, 0.5623], ["Si", 0.4994, 0.3337, 0.5621], ["Si", 0.666, 0.6664, 0.5622], ["Si", 0.8326, 0.9998, 0.5616], ["Si", 0.6657, 0.1664, 0.5618], ["Si", 0.8329, 0.5006, 0.5617], ["Si", 0.9992, 0.8333, 0.5615], ["Si", 0.9988, 0.3324, 0.5611], ["C", 0.1667, 0.5, 0.5474], ["C", 0.3333, 0.8333, 0.5474], ["C", 0.1667, 1.0, 0.5474], ["C", 0.3333, 0.3333, 0.5474], ["C", 0.5, 0.6667, 0.5474], ["C", 0.5, 0.1667, 0.5474], ["C", 0.6667, 0.5, 0.5474], ["C", 0.8333, 0.8333, 0.5474], ["C", 0.6667, 1.0, 0.5474], ["C", 0.8333, 0.3333, 0.5474], ["C", 0.0, 0.6667, 0.5474], ["C", 0.0, 0.1667, 0.5474], ["Si", 0.1667, 0.5, 0.5047], ["Si", 0.3333, 0.8333, 0.5047], ["Si", 0.1667, 1.0, 0.5047], ["Si", 0.3333, 0.3333, 0.5047], ["Si", 0.5, 0.6667, 0.5047], ["Si", 0.5, 0.1667, 0.5047], ["Si", 0.6667, 0.5, 0.5047], ["Si", 0.8333, 0.8333, 0.5047], ["Si", 0.6667, 1.0, 0.5047], ["Si", 0.8333, 0.3333, 0.5047], ["Si", 0.0, 0.6667, 0.5047], ["Si", 0.0, 0.1667, 0.5047], ["C", 0.1667, 0.6667, 0.4905], ["C", 0.3333, 0.0, 0.4905], ["C", 0.1667, 0.1667, 0.4905], ["C", 0.3333, 0.5, 0.4905], ["C", 0.5, 0.8333, 0.4905], ["C", 0.5, 0.3333, 0.4905], ["C", 0.6667, 0.6667, 0.4905], ["C", 0.8333, 0.0, 0.4905], ["C", 0.6667, 0.1667, 0.4905], ["C", 0.8333, 0.5, 0.4905], ["C", 0.0, 0.8333, 0.4905], ["C", 0.0, 0.3333, 0.4905], ["Si", 0.1667, 0.6667, 0.4479], ["Si", 0.3333, 0.0, 0.4479], ["Si", 0.1667, 0.1667, 0.4479], ["Si", 0.3333, 0.5, 0.4479], ["Si", 0.5, 0.8333, 0.4479], ["Si", 0.5, 0.3333, 0.4479], ["Si", 0.6667, 0.6667, 0.4479], ["Si", 0.8333, 0.0, 0.4479], ["Si", 0.6667, 0.1667, 0.4479], ["Si", 0.8333, 0.5, 0.4479], ["Si", 0.0, 0.8333, 0.4479], ["Si", 0.0, 0.3333, 0.4479], ["C", 1.0, 0.5, 0.4338], ["C", 0.1667, 0.8333, 0.4338], ["C", 0.0, 0.0, 0.4338], ["C", 0.1667, 0.3333, 0.4338], ["C", 0.3333, 0.6667, 0.4338], ["C", 0.3333, 0.1667, 0.4338], ["C", 0.5, 0.5, 0.4338], ["C", 0.6667, 0.8333, 0.4338], ["C", 0.5, 1.0, 0.4338], ["C", 0.6667, 0.3333, 0.4338], ["C", 0.8333, 0.6667, 0.4338], ["C", 0.8333, 0.1667, 0.4338], ["Si", 1.0, 0.5, 0.3911], ["Si", 0.1667, 0.8333, 0.3911], ["Si", 0.0, 0.0, 0.3911], ["Si", 0.1667, 0.3333, 0.3911], ["Si", 0.3333, 0.6667, 0.3911], ["Si", 0.3333, 0.1667, 0.3911], ["Si", 0.5, 0.5, 0.3911], ["Si", 0.6667, 0.8333, 0.3911], ["Si", 0.5, 1.0, 0.3911], ["Si", 0.6667, 0.3333, 0.3911], ["Si", 0.8333, 0.6667, 0.3911], ["Si", 0.8333, 0.1667, 0.3911], ["C", 0.1667, 0.6667, 0.3768], ["C", 0.3333, 0.0, 0.3768], ["C", 0.1667, 0.1667, 0.3768], ["C", 0.3333, 0.5, 0.3768], ["C", 0.5, 0.8333, 0.3768], ["C", 0.5, 0.3333, 0.3768], ["C", 0.6667, 0.6667, 0.3768], ["C", 0.8333, 0.0, 0.3768], ["C", 0.6667, 0.1667, 0.3768], ["C", 0.8333, 0.5, 0.3768], ["C", 0.0, 0.8333, 0.3768], ["C", 0.0, 0.3333, 0.3768], ["H", 0.1667, 0.6667, 0.3527], ["H", 0.3333, 0.0, 0.3527], ["H", 0.1667, 0.1667, 0.3527], ["H", 0.3333, 0.5, 0.3527], ["H", 0.5, 0.8333, 0.3527], ["H", 0.5, 0.3333, 0.3527], ["H", 0.6667, 0.6667, 0.3527], ["H", 0.8333, 0.0, 0.3527], ["H", 0.6667, 0.1667, 0.3527], ["H", 0.8333, 0.5, 0.3527], ["H", 0.0, 0.8333, 0.3527], ["H", 0.0, 0.3333, 0.3527], ["Si", 0.0037, 0.5063, 0.9995], ["Si", 0.1708, 0.8382, 0.9997], ["Si", 0.0035, 0.0023, 0.9999], ["Si", 0.1697, 0.3378, 0.9993], ["Si", 0.3408, 0.6732, 0.9988], ["Si", 0.3382, 0.1727, 0.0001], ["Si", 0.5046, 0.505, 0.9982], ["Si", 0.6743, 0.8367, 0.9989], ["Si", 0.5032, 0.0079, 0.9999], ["Si", 0.6715, 0.3377, 0.0003], ["Si", 0.8393, 0.6697, 0.9995], ["Si", 0.8358, 0.1698, 0.9994], ["C", 0.1722, 0.6709, 0.0134], ["C", 0.3354, 0.0053, 0.0141], ["C", 0.1701, 0.1714, 0.0137], ["C", 0.3374, 0.5041, 0.0128], ["C", 0.5057, 0.8387, 0.0132], ["C", 0.5036, 0.3388, 0.0138], ["C", 0.6698, 0.6686, 0.0134], ["C", 0.8375, 0.0039, 0.0137], ["C", 0.6711, 0.1712, 0.0144], ["C", 0.8379, 0.5034, 0.0144], ["C", 0.0039, 0.837, 0.0143], ["C", 0.0034, 0.3379, 0.0134], ["Si", 0.1677, 0.6673, 0.0564], ["Si", 0.3335, 0.001, 0.0567], ["Si", 0.1671, 0.1674, 0.0566], ["Si", 0.3342, 0.5008, 0.0562], ["Si", 0.501, 0.8341, 0.0562], ["Si", 0.5006, 0.3346, 0.0566], ["Si", 0.6669, 0.6667, 0.0563], ["Si", 0.8338, 0.0005, 0.0564], ["Si", 0.6675, 0.1674, 0.0567], ["Si", 0.8342, 0.5005, 0.0567], ["Si", 0.0006, 0.8339, 0.0567], ["Si", 0.0005, 0.3341, 0.0564], ["C", 0.1667, 0.5, 0.0709], ["C", 0.3333, 0.8333, 0.0709], ["C", 0.1667, 1.0, 0.0709], ["C", 0.3333, 0.3333, 0.0709], ["C", 0.5, 0.6667, 0.0709], ["C", 0.5, 0.1667, 0.0709], ["C", 0.6667, 0.5, 0.0709], ["C", 0.8333, 0.8333, 0.0709], ["C", 0.6667, 1.0, 0.0709], ["C", 0.8333, 0.3333, 0.0709], ["C", 0.0, 0.6667, 0.0709], ["C", 0.0, 0.1667, 0.0709], ["Si", 0.1667, 0.5, 0.1136], ["Si", 0.3333, 0.8333, 0.1136], ["Si", 0.1667, 1.0, 0.1136], ["Si", 0.3333, 0.3333, 0.1136], ["Si", 0.5, 0.6667, 0.1136], ["Si", 0.5, 0.1667, 0.1136], ["Si", 0.6667, 0.5, 0.1136], ["Si", 0.8333, 0.8333, 0.1136], ["Si", 0.6667, 1.0, 0.1136], ["Si", 0.8333, 0.3333, 0.1136], ["Si", 0.0, 0.6667, 0.1136], ["Si", 0.0, 0.1667, 0.1136], ["C", 0.1667, 0.6667, 0.1278], ["C", 0.3333, 0.0, 0.1278], ["C", 0.1667, 0.1667, 0.1278], ["C", 0.3333, 0.5, 0.1278], ["C", 0.5, 0.8333, 0.1278], ["C", 0.5, 0.3333, 0.1278], ["C", 0.6667, 0.6667, 0.1278], ["C", 0.8333, 0.0, 0.1278], ["C", 0.6667, 0.1667, 0.1278], ["C", 0.8333, 0.5, 0.1278], ["C", 0.0, 0.8333, 0.1278], ["C", 0.0, 0.3333, 0.1278], ["Si", 0.1667, 0.6667, 0.1704], ["Si", 0.3333, 0.0, 0.1704], ["Si", 0.1667, 0.1667, 0.1704], ["Si", 0.3333, 0.5, 0.1704], ["Si", 0.5, 0.8333, 0.1704], ["Si", 0.5, 0.3333, 0.1704], ["Si", 0.6667, 0.6667, 0.1704], ["Si", 0.8333, 0.0, 0.1704], ["Si", 0.6667, 0.1667, 0.1704], ["Si", 0.8333, 0.5, 0.1704], ["Si", 0.0, 0.8333, 0.1704], ["Si", 0.0, 0.3333, 0.1704], ["C", 1.0, 0.5, 0.1845], ["C", 0.1667, 0.8333, 0.1845], ["C", 0.0, 0.0, 0.1845], ["C", 0.1667, 0.3333, 0.1845], ["C", 0.3333, 0.6667, 0.1845], ["C", 0.3333, 0.1667, 0.1845], ["C", 0.5, 0.5, 0.1845], ["C", 0.6667, 0.8333, 0.1845], ["C", 0.5, 1.0, 0.1845], ["C", 0.6667, 0.3333, 0.1845], ["C", 0.8333, 0.6667, 0.1845], ["C", 0.8333, 0.1667, 0.1845], ["Si", 1.0, 0.5, 0.2272], ["Si", 0.1667, 0.8333, 0.2272], ["Si", 0.0, 0.0, 0.2272], ["Si", 0.1667, 0.3333, 0.2272], ["Si", 0.3333, 0.6667, 0.2272], ["Si", 0.3333, 0.1667, 0.2272], ["Si", 0.5, 0.5, 0.2272], ["Si", 0.6667, 0.8333, 0.2272], ["Si", 0.5, 1.0, 0.2272], ["Si", 0.6667, 0.3333, 0.2272], ["Si", 0.8333, 0.6667, 0.2272], ["Si", 0.8333, 0.1667, 0.2272], ["C", 0.1667, 0.6667, 0.2415], ["C", 0.3333, 0.0, 0.2415], ["C", 0.1667, 0.1667, 0.2415], ["C", 0.3333, 0.5, 0.2415], ["C", 0.5, 0.8333, 0.2415], ["C", 0.5, 0.3333, 0.2415], ["C", 0.6667, 0.6667, 0.2415], ["C", 0.8333, 0.0, 0.2415], ["C", 0.6667, 0.1667, 0.2415], ["C", 0.8333, 0.5, 0.2415], ["C", 0.0, 0.8333, 0.2415], ["C", 0.0, 0.3333, 0.2415], ["H", 0.1667, 0.6667, 0.2656], ["H", 0.3333, 0.0, 0.2656], ["H", 0.1667, 0.1667, 0.2656], ["H", 0.3333, 0.5, 0.2656], ["H", 0.5, 0.8333, 0.2656], ["H", 0.5, 0.3333, 0.2656], ["H", 0.6667, 0.6667, 0.2656], ["H", 0.8333, 0.0, 0.2656], ["H", 0.6667, 0.1667, 0.2656], ["H", 0.8333, 0.5, 0.2656], ["H", 0.0, 0.8333, 0.2656], ["H", 0.0, 0.3333, 0.2656], ["O", 0.3445, 0.0188, 0.7204], ["Hf", 0.4828, 0.9821, 0.7469], ["Hf", 0.5345, 0.3416, 0.9332], ["Hf", 0.1421, 0.7023, 0.9293], ["Dy", 0.1344, 0.9666, 0.7538], ["Dy", 0.6303, 0.069, 0.8171], ["O", 0.7991, 0.9822, 0.7152], ["Dy", 0.2401, 0.7964, 0.8122], ["O", 0.1724, 0.8338, 0.9631], ["O", 0.6547, 0.1572, 0.7701], ["O", 0.36, 0.3373, 0.8374], ["Hf", 0.0341, 0.6255, 0.7456], ["Hf", 0.4797, 0.5022, 0.8057], ["O", 0.3362, 0.8145, 0.9097], ["O", 0.5869, 0.6706, 0.8328], ["O", 0.8122, 0.1524, 0.6552], ["O", 0.0417, 0.7578, 0.779], ["O", 0.2087, 0.0532, 0.9015], ["O", 0.8408, 0.6825, 0.6567], ["O", 0.1678, 0.3363, 0.9613], ["Hf", 0.3278, 0.616, 0.7579], ["O", 0.5017, 0.5041, 0.9598], ["O", 0.5343, 0.2059, 0.9022], ["O", 0.3183, 0.549, 0.7128], ["O", 0.7973, 0.2635, 0.8401], ["O", 0.6488, 0.1458, 0.7128], ["O", 0.5146, 0.8279, 0.7706], ["O", 0.8719, 0.9075, 0.8941], ["O", 0.3405, 0.347, 0.9135], ["O", 0.3072, 0.1595, 0.6547], ["Dy", 0.6495, 0.3714, 0.7586], ["O", 0.3034, 0.6505, 0.6561], ["O", 0.9426, 0.1958, 0.7867], ["Dy", 0.5607, 0.9061, 0.9343], ["O", 0.8478, 0.6709, 0.9635], ["O", 0.9882, 0.4752, 0.6541], ["Dy", 0.862, 0.1186, 0.8743], ["O", 0.8401, 0.3051, 0.9004], ["O", 0.4926, 0.5022, 0.6581], ["O", 0.1035, 0.4947, 0.7639], ["O", 0.5033, 0.0197, 0.9639], ["O", 0.429, 0.8484, 0.8403], ["O", 0.5498, 0.7066, 0.9107], ["Hf", 0.148, 0.4723, 0.6824], ["O", 0.0513, 0.2171, 0.9089], ["Hf", 0.358, 0.5425, 0.927], ["Hf", 0.8727, 0.8423, 0.6901], ["O", 0.5192, 0.1705, 0.8435], ["O", 0.3536, 0.6772, 0.9612], ["Hf", 0.8686, 0.6486, 0.8157], ["O", 0.1685, 0.1064, 0.7919], ["O", 0.7197, 0.5852, 0.7821], ["O", 0.348, 0.5474, 0.8764], ["O", 0.9343, 0.8392, 0.833], ["O", 0.8581, 0.4277, 0.7368], ["O", 0.0913, 0.6049, 0.7025], ["Dy", 0.8767, 0.22, 0.7413], ["O", 0.9396, 0.7237, 0.7169], ["O", 0.31, 0.5386, 0.8008], ["Hf", 0.1515, 0.1759, 0.6843], ["O", 0.3416, 0.1876, 0.9623], ["O", 0.0066, 0.5106, 0.9618], ["Hf", 0.225, 0.3227, 0.8712], ["O", 0.2628, 0.769, 0.7483], ["Hf", 0.4881, 0.5097, 0.7034], ["Dy", 0.485, 0.2011, 0.6876], ["Hf", 0.0403, 0.913, 0.8742], ["Dy", 0.0247, 0.3987, 0.8137], ["Hf", 0.9596, 0.0335, 0.8092], ["O", 0.9048, 0.9157, 0.7718], ["O", 0.071, 0.3452, 0.8553], ["Dy", 0.6923, 0.7825, 0.7547], ["O", 0.4912, 0.0023, 0.6572], ["O", 0.1652, 0.3313, 0.6524], ["Dy", 0.8395, 0.5106, 0.6866], ["O", 0.686, 0.8369, 0.9621], ["O", 0.162, 0.8372, 0.6545], ["O", 0.4863, 0.5567, 0.7567], ["O", 0.3669, 0.0059, 0.7864], ["O", 0.4931, 0.8638, 0.7104], ["O", 0.6662, 0.3407, 0.9638], ["O", 0.3365, 0.2893, 0.7062], ["Hf", 0.5139, 0.747, 0.8649], ["O", 0.1585, 0.5189, 0.9174], ["O", 0.6782, 0.4889, 0.9054], ["Hf", 0.6991, 0.3373, 0.8713], ["Hf", 0.3439, 0.1511, 0.8171], ["O", 0.6177, 0.9691, 0.8853], ["Dy", 0.7645, 0.7171, 0.9254], ["Hf", 0.976, 0.3374, 0.9338], ["O", 0.6679, 0.3404, 0.6556], ["Hf", 0.1656, 0.1494, 0.9359], ["O", 0.0588, 0.0051, 0.7108], ["O", 0.6866, 0.8485, 0.657], ["O", 0.4728, 0.3139, 0.7888], ["O", 0.7763, 0.9929, 0.8311], ["O", 0.2298, 0.9516, 0.8437], ["O", 0.7331, 0.4941, 0.8425], ["Dy", 0.3963, 0.9994, 0.8804], ["O", 0.9949, 0.0029, 0.6552], ["O", 0.0768, 0.1082, 0.8519], ["O", 0.0148, 0.0083, 0.9628], ["O", 0.6765, 0.6985, 0.7091], ["Dy", 0.2869, 0.8188, 0.6892], ["O", 0.6151, 0.4141, 0.712], ["O", 0.0239, 0.744, 0.9003], ["Hf", 0.6678, 0.9998, 0.6845], ["O", 0.0284, 0.6012, 0.8231], ["O", 0.8419, 0.1785, 0.9623], ["O", 0.0514, 0.2823, 0.7055]]}, "structure_after_r2scan": {"lattice_angstrom": [[9.228, 5.328, 0.0], [-9.228, 5.328, 0.0], [0.0, 0.0, 44.321]], "sites_fractional": [["Si", 0.9953, 0.494, 0.6173], ["Si", 0.1616, 0.8316, 0.6186], ["Si", 0.995, 0.9979, 0.6177], ["Si", 0.1638, 0.3303, 0.6154], ["Si", 0.3255, 0.6623, 0.6191], ["Si", 0.3257, 0.1623, 0.6179], ["Si", 0.496, 0.4981, 0.6207], ["Si", 0.667, 0.8326, 0.6198], ["Si", 0.4948, 0.9989, 0.6193], ["Si", 0.6637, 0.3319, 0.6188], ["Si", 0.8323, 0.668, 0.619], ["Si", 0.8274, 0.1626, 0.619], ["C", 0.1617, 0.664, 0.6042], ["C", 0.3301, 0.9981, 0.6043], ["C", 0.1619, 0.1631, 0.6033], ["C", 0.332, 0.4995, 0.6045], ["C", 0.4968, 0.831, 0.6064], ["C", 0.4957, 0.3316, 0.6054], ["C", 0.6634, 0.6644, 0.6058], ["C", 0.8297, 0.9981, 0.6041], ["C", 0.6622, 0.1648, 0.6046], ["C", 0.8304, 0.4997, 0.6049], ["C", 0.9964, 0.8325, 0.6041], ["C", 0.9953, 0.3285, 0.6036], ["Si", 0.1658, 0.6662, 0.5617], ["Si", 0.3332, 0.9998, 0.5617], ["Si", 0.1656, 0.1655, 0.561], ["Si", 0.3338, 0.5005, 0.5617], ["Si", 0.4995, 0.8329, 0.5624], ["Si", 0.4993, 0.3332, 0.5621], ["Si", 0.666, 0.6662, 0.5623], ["Si", 0.8326, 0.9996, 0.5616], ["Si", 0.6656, 0.1661, 0.5619], ["Si", 0.8329, 0.5003, 0.5618], ["Si", 0.9992, 0.833, 0.5616], ["Si", 0.9987, 0.332, 0.5612], ["C", 0.1667, 0.5, 0.5474], ["C", 0.3333, 0.8333, 0.5474], ["C", 0.1667, 1.0, 0.5474], ["C", 0.3333, 0.3333, 0.5474], ["C", 0.5, 0.6667, 0.5474], ["C", 0.5, 0.1667, 0.5474], ["C", 0.6667, 0.5, 0.5474], ["C", 0.8333, 0.8333, 0.5474], ["C", 0.6667, 1.0, 0.5474], ["C", 0.8333, 0.3333, 0.5474], ["C", 0.0, 0.6667, 0.5474], ["C", 0.0, 0.1667, 0.5474], ["Si", 0.1667, 0.5, 0.5047], ["Si", 0.3333, 0.8333, 0.5047], ["Si", 0.1667, 1.0, 0.5047], ["Si", 0.3333, 0.3333, 0.5047], ["Si", 0.5, 0.6667, 0.5047], ["Si", 0.5, 0.1667, 0.5047], ["Si", 0.6667, 0.5, 0.5047], ["Si", 0.8333, 0.8333, 0.5047], ["Si", 0.6667, 1.0, 0.5047], ["Si", 0.8333, 0.3333, 0.5047], ["Si", 0.0, 0.6667, 0.5047], ["Si", 0.0, 0.1667, 0.5047], ["C", 0.1667, 0.6667, 0.4905], ["C", 0.3333, 0.0, 0.4905], ["C", 0.1667, 0.1667, 0.4905], ["C", 0.3333, 0.5, 0.4905], ["C", 0.5, 0.8333, 0.4905], ["C", 0.5, 0.3333, 0.4905], ["C", 0.6667, 0.6667, 0.4905], ["C", 0.8333, 0.0, 0.4905], ["C", 0.6667, 0.1667, 0.4905], ["C", 0.8333, 0.5, 0.4905], ["C", 0.0, 0.8333, 0.4905], ["C", 0.0, 0.3333, 0.4905], ["Si", 0.1667, 0.6667, 0.4479], ["Si", 0.3333, 0.0, 0.4479], ["Si", 0.1667, 0.1667, 0.4479], ["Si", 0.3333, 0.5, 0.4479], ["Si", 0.5, 0.8333, 0.4479], ["Si", 0.5, 0.3333, 0.4479], ["Si", 0.6667, 0.6667, 0.4479], ["Si", 0.8333, 0.0, 0.4479], ["Si", 0.6667, 0.1667, 0.4479], ["Si", 0.8333, 0.5, 0.4479], ["Si", 0.0, 0.8333, 0.4479], ["Si", 0.0, 0.3333, 0.4479], ["C", 1.0, 0.5, 0.4338], ["C", 0.1667, 0.8333, 0.4338], ["C", 0.0, 0.0, 0.4338], ["C", 0.1667, 0.3333, 0.4338], ["C", 0.3333, 0.6667, 0.4338], ["C", 0.3333, 0.1667, 0.4338], ["C", 0.5, 0.5, 0.4338], ["C", 0.6667, 0.8333, 0.4338], ["C", 0.5, 1.0, 0.4338], ["C", 0.6667, 0.3333, 0.4338], ["C", 0.8333, 0.6667, 0.4338], ["C", 0.8333, 0.1667, 0.4338], ["Si", 1.0, 0.5, 0.3911], ["Si", 0.1667, 0.8333, 0.3911], ["Si", 0.0, 0.0, 0.3911], ["Si", 0.1667, 0.3333, 0.3911], ["Si", 0.3333, 0.6667, 0.3911], ["Si", 0.3333, 0.1667, 0.3911], ["Si", 0.5, 0.5, 0.3911], ["Si", 0.6667, 0.8333, 0.3911], ["Si", 0.5, 1.0, 0.3911], ["Si", 0.6667, 0.3333, 0.3911], ["Si", 0.8333, 0.6667, 0.3911], ["Si", 0.8333, 0.1667, 0.3911], ["C", 0.1667, 0.6667, 0.3768], ["C", 0.3333, 0.0, 0.3768], ["C", 0.1667, 0.1667, 0.3768], ["C", 0.3333, 0.5, 0.3768], ["C", 0.5, 0.8333, 0.3768], ["C", 0.5, 0.3333, 0.3768], ["C", 0.6667, 0.6667, 0.3768], ["C", 0.8333, 0.0, 0.3768], ["C", 0.6667, 0.1667, 0.3768], ["C", 0.8333, 0.5, 0.3768], ["C", 0.0, 0.8333, 0.3768], ["C", 0.0, 0.3333, 0.3768], ["H", 0.1667, 0.6667, 0.3527], ["H", 0.3333, 0.0, 0.3527], ["H", 0.1667, 0.1667, 0.3527], ["H", 0.3333, 0.5, 0.3527], ["H", 0.5, 0.8333, 0.3527], ["H", 0.5, 0.3333, 0.3527], ["H", 0.6667, 0.6667, 0.3527], ["H", 0.8333, 0.0, 0.3527], ["H", 0.6667, 0.1667, 0.3527], ["H", 0.8333, 0.5, 0.3527], ["H", 0.0, 0.8333, 0.3527], ["H", 0.0, 0.3333, 0.3527], ["Si", 0.0027, 0.5034, 0.9998], ["Si", 0.17, 0.8354, 0.0], ["Si", 0.0029, 0.9997, 0.0001], ["Si", 0.1688, 0.3349, 0.9995], ["Si", 0.3397, 0.6703, 0.9992], ["Si", 0.3376, 0.17, 0.0003], ["Si", 0.5043, 0.5027, 0.9985], ["Si", 0.6736, 0.8341, 0.9992], ["Si", 0.5025, 0.005, 0.0001], ["Si", 0.6705, 0.3351, 0.0005], ["Si", 0.8386, 0.6676, 0.9999], ["Si", 0.835, 0.1674, 0.9995], ["C", 0.1713, 0.6683, 0.0135], ["C", 0.335, 0.0028, 0.0141], ["C", 0.1696, 0.169, 0.0138], ["C", 0.3367, 0.5015, 0.0129], ["C", 0.5051, 0.8362, 0.0133], ["C", 0.5031, 0.3365, 0.0138], ["C", 0.6695, 0.6666, 0.0136], ["C", 0.837, 0.0018, 0.0137], ["C", 0.6704, 0.1689, 0.0144], ["C", 0.837, 0.5011, 0.0143], ["C", 0.0035, 0.8348, 0.0144], ["C", 0.0027, 0.3355, 0.0134], ["Si", 0.1675, 0.6668, 0.0565], ["Si", 0.3333, 0.0005, 0.0567], ["Si", 0.1671, 0.167, 0.0566], ["Si", 0.334, 0.5002, 0.0563], ["Si", 0.5009, 0.8337, 0.0563], ["Si", 0.5004, 0.3342, 0.0566], ["Si", 0.6668, 0.6663, 0.0564], ["Si", 0.8336, 0.0001, 0.0565], ["Si", 0.6675, 0.167, 0.0567], ["Si", 0.834, 0.5, 0.0567], ["Si", 0.0005, 0.8336, 0.0567], ["Si", 0.0003, 0.3337, 0.0564], ["C", 0.1667, 0.5, 0.0709], ["C", 0.3333, 0.8333, 0.0709], ["C", 0.1667, 1.0, 0.0709], ["C", 0.3333, 0.3333, 0.0709], ["C", 0.5, 0.6667, 0.0709], ["C", 0.5, 0.1667, 0.0709], ["C", 0.6667, 0.5, 0.0709], ["C", 0.8333, 0.8333, 0.0709], ["C", 0.6667, 1.0, 0.0709], ["C", 0.8333, 0.3333, 0.0709], ["C", 0.0, 0.6667, 0.0709], ["C", 0.0, 0.1667, 0.0709], ["Si", 0.1667, 0.5, 0.1136], ["Si", 0.3333, 0.8333, 0.1136], ["Si", 0.1667, 1.0, 0.1136], ["Si", 0.3333, 0.3333, 0.1136], ["Si", 0.5, 0.6667, 0.1136], ["Si", 0.5, 0.1667, 0.1136], ["Si", 0.6667, 0.5, 0.1136], ["Si", 0.8333, 0.8333, 0.1136], ["Si", 0.6667, 1.0, 0.1136], ["Si", 0.8333, 0.3333, 0.1136], ["Si", 0.0, 0.6667, 0.1136], ["Si", 0.0, 0.1667, 0.1136], ["C", 0.1667, 0.6667, 0.1278], ["C", 0.3333, 0.0, 0.1278], ["C", 0.1667, 0.1667, 0.1278], ["C", 0.3333, 0.5, 0.1278], ["C", 0.5, 0.8333, 0.1278], ["C", 0.5, 0.3333, 0.1278], ["C", 0.6667, 0.6667, 0.1278], ["C", 0.8333, 0.0, 0.1278], ["C", 0.6667, 0.1667, 0.1278], ["C", 0.8333, 0.5, 0.1278], ["C", 0.0, 0.8333, 0.1278], ["C", 0.0, 0.3333, 0.1278], ["Si", 0.1667, 0.6667, 0.1704], ["Si", 0.3333, 0.0, 0.1704], ["Si", 0.1667, 0.1667, 0.1704], ["Si", 0.3333, 0.5, 0.1704], ["Si", 0.5, 0.8333, 0.1704], ["Si", 0.5, 0.3333, 0.1704], ["Si", 0.6667, 0.6667, 0.1704], ["Si", 0.8333, 0.0, 0.1704], ["Si", 0.6667, 0.1667, 0.1704], ["Si", 0.8333, 0.5, 0.1704], ["Si", 0.0, 0.8333, 0.1704], ["Si", 0.0, 0.3333, 0.1704], ["C", 1.0, 0.5, 0.1845], ["C", 0.1667, 0.8333, 0.1845], ["C", 0.0, 0.0, 0.1845], ["C", 0.1667, 0.3333, 0.1845], ["C", 0.3333, 0.6667, 0.1845], ["C", 0.3333, 0.1667, 0.1845], ["C", 0.5, 0.5, 0.1845], ["C", 0.6667, 0.8333, 0.1845], ["C", 0.5, 1.0, 0.1845], ["C", 0.6667, 0.3333, 0.1845], ["C", 0.8333, 0.6667, 0.1845], ["C", 0.8333, 0.1667, 0.1845], ["Si", 1.0, 0.5, 0.2272], ["Si", 0.1667, 0.8333, 0.2272], ["Si", 0.0, 0.0, 0.2272], ["Si", 0.1667, 0.3333, 0.2272], ["Si", 0.3333, 0.6667, 0.2272], ["Si", 0.3333, 0.1667, 0.2272], ["Si", 0.5, 0.5, 0.2272], ["Si", 0.6667, 0.8333, 0.2272], ["Si", 0.5, 1.0, 0.2272], ["Si", 0.6667, 0.3333, 0.2272], ["Si", 0.8333, 0.6667, 0.2272], ["Si", 0.8333, 0.1667, 0.2272], ["C", 0.1667, 0.6667, 0.2415], ["C", 0.3333, 0.0, 0.2415], ["C", 0.1667, 0.1667, 0.2415], ["C", 0.3333, 0.5, 0.2415], ["C", 0.5, 0.8333, 0.2415], ["C", 0.5, 0.3333, 0.2415], ["C", 0.6667, 0.6667, 0.2415], ["C", 0.8333, 0.0, 0.2415], ["C", 0.6667, 0.1667, 0.2415], ["C", 0.8333, 0.5, 0.2415], ["C", 0.0, 0.8333, 0.2415], ["C", 0.0, 0.3333, 0.2415], ["H", 0.1667, 0.6667, 0.2656], ["H", 0.3333, 0.0, 0.2656], ["H", 0.1667, 0.1667, 0.2656], ["H", 0.3333, 0.5, 0.2656], ["H", 0.5, 0.8333, 0.2656], ["H", 0.5, 0.3333, 0.2656], ["H", 0.6667, 0.6667, 0.2656], ["H", 0.8333, 0.0, 0.2656], ["H", 0.6667, 0.1667, 0.2656], ["H", 0.8333, 0.5, 0.2656], ["H", 0.0, 0.8333, 0.2656], ["H", 0.0, 0.3333, 0.2656], ["O", 0.3439, 0.0126, 0.7209], ["Hf", 0.4818, 0.9736, 0.747], ["Hf", 0.5332, 0.3365, 0.9334], ["Hf", 0.1448, 0.697, 0.9302], ["Dy", 0.1296, 0.9531, 0.7537], ["Dy", 0.6246, 0.0533, 0.8172], ["O", 0.7958, 0.9767, 0.7159], ["Dy", 0.2344, 0.7842, 0.8132], ["O", 0.1717, 0.8292, 0.9633], ["O", 0.6542, 0.1483, 0.7706], ["O", 0.3587, 0.3246, 0.8374], ["Hf", 0.034, 0.6155, 0.7458], ["Hf", 0.4783, 0.4891, 0.8053], ["O", 0.3394, 0.8105, 0.911], ["O", 0.5862, 0.6571, 0.8325], ["O", 0.8117, 0.1492, 0.6556], ["O", 0.0403, 0.7457, 0.7795], ["O", 0.209, 0.055, 0.9006], ["O", 0.8404, 0.6778, 0.6569], ["O", 0.1663, 0.3316, 0.9614], ["Hf", 0.3269, 0.6062, 0.7579], ["O", 0.5016, 0.5013, 0.96], ["O", 0.5322, 0.1987, 0.9024], ["O", 0.3174, 0.5429, 0.7125], ["O", 0.795, 0.2488, 0.8402], ["O", 0.6467, 0.1397, 0.7132], ["O", 0.5151, 0.8202, 0.7704], ["O", 0.8714, 0.902, 0.895], ["O", 0.34, 0.3441, 0.9138], ["O", 0.3075, 0.1563, 0.6549], ["Dy", 0.646, 0.359, 0.7576], ["O", 0.3022, 0.6475, 0.6563], ["O", 0.9392, 0.182, 0.7869], ["Dy", 0.5656, 0.9069, 0.9341], ["O", 0.847, 0.6675, 0.9638], ["O", 0.9878, 0.4731, 0.6543], ["Dy", 0.8626, 0.1128, 0.8739], ["O", 0.8385, 0.2973, 0.9003], ["O", 0.4911, 0.4981, 0.6581], ["O", 0.1023, 0.4853, 0.7644], ["O", 0.5024, 0.014, 0.964], ["O", 0.4266, 0.8369, 0.8407], ["O", 0.5494, 0.7029, 0.9106], ["Hf", 0.1471, 0.4678, 0.6821], ["O", 0.0501, 0.2125, 0.9089], ["Hf", 0.3582, 0.5397, 0.9274], ["Hf", 0.8747, 0.8382, 0.69], ["O", 0.5183, 0.1597, 0.8436], ["O", 0.3507, 0.6718, 0.9615], ["Hf", 0.8637, 0.6376, 0.8159], ["O", 0.1647, 0.0891, 0.7926], ["O", 0.7149, 0.5689, 0.7822], ["O", 0.3509, 0.5417, 0.8758], ["O", 0.9325, 0.8275, 0.8339], ["O", 0.8576, 0.4183, 0.7369], ["O", 0.0909, 0.5996, 0.7028], ["Dy", 0.8762, 0.21, 0.7412], ["O", 0.9421, 0.7207, 0.7174], ["O", 0.3111, 0.5265, 0.8005], ["Hf", 0.1514, 0.1715, 0.6844], ["O", 0.3405, 0.1848, 0.9624], ["O", 0.0081, 0.5063, 0.9619], ["Hf", 0.2255, 0.316, 0.8713], ["O", 0.2617, 0.7594, 0.7485], ["Hf", 0.4874, 0.5043, 0.7031], ["Dy", 0.4846, 0.1951, 0.6874], ["Hf", 0.0386, 0.9068, 0.8749], ["Dy", 0.0156, 0.3847, 0.8142], ["Hf", 0.9558, 0.02, 0.8094], ["O", 0.9016, 0.8992, 0.7724], ["O", 0.0743, 0.343, 0.8554], ["Dy", 0.6903, 0.7746, 0.7539], ["O", 0.4901, 0.9988, 0.6575], ["O", 0.1653, 0.3274, 0.6527], ["Dy", 0.8392, 0.5065, 0.6865], ["O", 0.6833, 0.8317, 0.9623], ["O", 0.16, 0.8335, 0.6548], ["O", 0.4865, 0.549, 0.7561], ["O", 0.3677, 0.9931, 0.7873], ["O", 0.4922, 0.8572, 0.7103], ["O", 0.6643, 0.337, 0.9638], ["O", 0.337, 0.2842, 0.7063], ["Hf", 0.5176, 0.7394, 0.8645], ["O", 0.1588, 0.5133, 0.9172], ["O", 0.6778, 0.4837, 0.9058], ["Hf", 0.6969, 0.326, 0.8718], ["Hf", 0.3444, 0.1401, 0.8167], ["O", 0.6179, 0.9664, 0.8847], ["Dy", 0.7601, 0.712, 0.9264], ["Hf", 0.9762, 0.3324, 0.9339], ["O", 0.6668, 0.3371, 0.6558], ["Hf", 0.1644, 0.1456, 0.9363], ["O", 0.0575, 0.0019, 0.7114], ["O", 0.6843, 0.8444, 0.6571], ["O", 0.4677, 0.3008, 0.7879], ["O", 0.7713, 0.9773, 0.8313], ["O", 0.228, 0.9424, 0.8439], ["O", 0.7311, 0.4822, 0.8427], ["Dy", 0.3944, 0.9907, 0.8807], ["O", 0.9948, 0.9999, 0.6554], ["O", 0.0691, 0.1003, 0.8519], ["O", 0.0145, 0.0052, 0.963], ["O", 0.6775, 0.6922, 0.7085], ["Dy", 0.2856, 0.8134, 0.689], ["O", 0.6151, 0.4087, 0.7117], ["O", 0.0321, 0.7432, 0.9005], ["Hf", 0.6664, 0.9949, 0.6843], ["O", 0.0215, 0.5883, 0.8235], ["O", 0.8414, 0.1748, 0.9623], ["O", 0.0522, 0.2785, 0.7057]]}, "definitions": "The barrier for holes is the channel's valence edge less the insulator's, and that for electrons is the insulator's conduction edge less the channel's. By our own rule, the glass's valence edge passes over one filled level for every 20 anions, which in oxides usually puts it 0.2 to 0.7 eV under the highest, and with nitrogen can put it further. Its conduction edge passes over up to as many empty levels that are spread over fewer than ten atoms.", "run_times": ["r²SCAN and HSE06 on the channel's crystal in our DFT code (8 atoms): 8 s on 16 vCPUs (Intel Xeon).", "melt, quench and vibrations of the glass with PET-MAD, 6 runs (98 atoms): 1,122 to 1,716 s each on 4 vCPUs (AMD EPYC, Intel Xeon).", "r²SCAN relaxation of the glass in our DFT code, 6 runs (98 atoms): 154 to 980 s each on 16 vCPUs (Intel Xeon).", "levels of the glass in our DFT code, once with HSE06 and twice with dielectric-dependent PBE0, 6 runs (98 atoms): 552 to 816 s each on 16 vCPUs (AMD EPYC, Intel Xeon).", "melt and quench of the insulator on the channel with PET-MAD, 10 runs (278 atoms): 768 to 1,799 s each on 16 vCPUs (AMD EPYC, Intel Xeon).", "r²SCAN relaxation of the stack in our DFT code, 10 runs (374 atoms): 291 to 615 s each on 16 vCPUs (AMD EPYC, Intel Xeon)."]}